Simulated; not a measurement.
{"formula": "ScTiO3", "space_group": "R-3", "property": "dielectric response", "method": {"name": "r²SCAN+U (U = 1.4 eV on Ti) finite displacements for the vibrations and the Born charges, by forces and Berry phases, and HSE06 perturbation theory for the electronic permittivity, at 0 K, in its magnetic order", "program": "dft", "known_error": "In our tests of this method on magnetic insulators in which HSE06 gave a value, most of them with a U, the electronic permittivity was typically 5% from the measured one (12 crystals, whose mean errors reached 10%), and the static one typically 7% (15, many measured at room temperature, whose mean errors reached 21%)."}, "notes": ["Perturbation theory here doesn't take r²SCAN with spin, so the electronic permittivity is HSE06's, on the same structure.", "The indices and the reflectance, at normal incidence, hold well below the gap and above the vibrations, and the polarisability is by Clausius and Mossotti's relation. A single permittivity is a mean over directions, and the single index and the reflectance follow from the mean electronic permittivity. The principal indices are listed lowest first, and the birefringence is their spread.", "Tensors have x along a and y in the plane of a and b, and a Born tensor is that of the atom at its site's listed position, with a row for each direction of the field.", "The listed frequencies are harmonic, at Γ and transverse, with each degenerate set given once, and a negative one is imaginary. Stability away from Γ wasn't calculated.", "The remaining notes are on the crystal's structure and ground state.", "r²SCAN+U can choose the wrong magnetic order, or give one to a crystal that really has none.", "A U can give moments to a compound with one d electron that really has none, as it does the metal SrVO₃, and VO₂, whose ions really pair."], "caution": "Some of these results are doubtful; see the notes after them.", "values": {"static_permittivity": null, "electronic_permittivity": 4.97, "ionic_permittivity": null, "refractive_index": 2.23, "principal_refractive_indices": [2.181, 2.253, 2.253], "birefringence": 0.072, "reflectance_below_the_gap": 0.145, "electronic_polarisability_Å3_per_formula_unit": 7.62, "static_permittivity_tensor": null, "electronic_permittivity_tensor": [[5.07, 0, 0], [0, 5.07, 0], [0, 0, 4.76]], "born_charges_e": [{"site": "Sc", "mean": 4.2, "tensor": [[4.11, -0.37, 0], [0.37, 4.11, 0], [0, 0, 4.37]]}, {"site": "Ti", "mean": 4.12, "tensor": [[4.8, -0.02, 0], [0.02, 4.8, 0], [0, 0, 2.76]]}, {"site": "O", "mean": -2.77, "tensor": [[-2.78, -0.17, -0.51], [-0.43, -3.16, -1.14], [-0.93, -0.47, -2.38]]}], "infrared_active_frequencies_cm-1": [-291, 269, 304, 387, 391, 447, 452, 578], "permittivity_that_each_adds": null, "other_optical_frequencies_cm-1": [200, 230, 255, 299, 330, 375, 388, 464, 531, 637], "highest_polar_longitudinal_frequency_cm-1": 725}, "structure": {"cell": {"a": 5.281, "c": 13.923}, "sites": [["Sc", "6c", 0, 0, 0.1443], ["Ti", "6c", 0, 0, 0.3501], ["O", "18f", 0.005, 0.3061, 0.2522]], "relaxed_in": "r²SCAN+U (U = 1.4 eV on Ti)", "starting_structure": "a calculated one from the Alexandria database"}, "ground_state": {"method": "r²SCAN+U", "program": "dft", "energy_above_hull_meV_per_atom": 33, "magnetic_order": "antiferromagnetic"}, "notes_on_the_results": {"notes": ["The static permittivity is too unsure to count as a result. A vibration at Γ is imaginary, at 291i cm⁻¹, so in r²SCAN+U the crystal would distort, unless zero-point motion or heat holds it. The ions' response holds only at a minimum. From the electrons and the real vibrations alone, the static permittivity would be 12.9 in the plane of a and b and 18.0 along c, with a mean of 14.6. That leaves out a polar vibration that came out imaginary or at zero, so a real crystal's value may be far higher for a field along that vibration's dipole.", "The lowest optical vibration's kinetic energy is 80% O and 17% Ti, and the highest one's 100% O.", "Where the gap without exact exchange is narrow or closed, as it is here, HSE06's electronic permittivity can be far off.", "The structure's symmetry forbids piezoelectricity.", "For comparison, the crystal was relaxed again and calculated wholly in PBEsol, with a U of 4 eV on Ti. Its volume there is 0.2% smaller. Its gap on the k-mesh is then 2.24 eV. That gives a mean electronic permittivity of 5.51 and no firm static one, with the lowest vibration at 507i cm⁻¹. That relaxation, and any run in PBEsol with phonons or Berry phases, count in this record's times, but not in its values."]}, "run_times": {"this_property": ["r²SCAN+U finite-difference Γ-point phonons with their ground state (20 atoms, 108 k-points, spin-polarised): 21 min on 16 vCPUs (AMD EPYC 9R45).", "r²SCAN+U single point with Berry-phase polarisation, 3 runs (20 atoms, 7×7×7 k-mesh, spin-polarised): 16 to 45 s each on one H100 GPU, summing to 1.7 min.", "r²SCAN+U single point with Berry-phase polarisation, 8 runs (20 atoms, 7×7×7 k-mesh, spin-polarised): 3.4 to 6.9 min each on 16 vCPUs (AMD EPYC), summing to 46 min.", "HSE06 single point (20 atoms, 32 k-points, spin-polarised): 84 s on 16 vCPUs (AMD EPYC).", "HSE06 DFPT permittivity and Born charges with their ground state (20 atoms, 32 k-points, spin-polarised): 24 min on 32 vCPUs (Intel Xeon).", "PBEsol+U single point, 4 runs (20 atoms, spin-polarised): from 8 s (49 k-points) to 10 s (32 k-points, light settings) on 4 vCPUs (AMD EPYC), summing to 35 s.", "PBEsol+U single point (20 atoms, 196 k-points, spin-polarised): 14 s on 16 vCPUs (AMD EPYC).", "PBEsol+U search for the lowest filling of the orbitals, 2 runs (20 atoms, 16 k-points, spin-polarised, light settings): 3 to 41 s each on 4 vCPUs (AMD EPYC).", "PBEsol+U relaxation (20 atoms, 49 k-points, spin-polarised, 6 steps): 8 s on 16 vCPUs (AMD EPYC).", "PBEsol+U single point with band energies, 3 runs (20 atoms, 196 k-points, spin-polarised): from 12 s (bands at 15 k-points) to 15 s (bands at 48 k-points) on 16 vCPUs (AMD EPYC), summing to 41 s.", "PBEsol+U DFPT Γ-point phonons, permittivity and Born charges with their ground state (20 atoms, 64 k-points, 128-point k-mesh for the field's response in a reduced basis, spin-polarised): 18 min on 16 vCPUs (AMD EPYC).", "Together these used 36 vCPU-hours and 1.7 min of an H100."]}}